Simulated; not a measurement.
{"formula": "MgCuP", "space_group": "Pnma", "property": "band gap", "method": {"name": "HSE06, without phonons or spin–orbit coupling, but for the values that name the coupling", "program": "dft", "known_error": "In our tests on 80 compounds of Cu or Ag, HSE06 missed the measured gap by 0.35 eV on average, and was usually too narrow."}, "notes": ["HSE06's band edges were sought on its k-mesh, at points where the ground state's bands lie at or near their edges, and where its own levels pointed to a narrower gap. So a place that symmetry doesn't fix is usually taken from those bands, and is only rough.", "Coordinates of k are in the reciprocal axes of the conventional cell."], "values": {"band_gap_eV": 0.49, "gap_type": "indirect", "valence_top_at": "Γ", "conduction_bottom_at": "near k = (0, 0.36, 0)", "least_direct_gap_eV": 1.44, "least_direct_gap_at": "near k = (0, 0.28, 0)", "band_gap_with_spin_orbit_eV": 0.49}, "structure": {"cell": {"a": 6.495, "b": 3.823, "c": 7.088}, "sites": [["Mg", "4c", 0.0311, 0.25, 0.1802], ["Cu", "4c", 0.1254, 0.25, 0.5615], ["P", "4c", 0.2537, 0.25, 0.8785]], "relaxed_in": "r²SCAN", "starting_structure": "a calculated one from the Materials Project"}, "ground_state": {"method": "r²SCAN", "program": "dft", "energy_above_hull_meV_per_atom": 0, "band_gap_eV": 0.21, "magnetic_order": "none"}, "notes_on_the_results": {"notes": ["Spin–orbit coupling doesn't change the gap in r²SCAN on this structure, and so is taken not to change HSE06's."]}, "run_times": {"this_property": ["HSE06 single point with band energies (12 atoms, 108 k-points, bands at 3 k-points): 57 s on 16 vCPUs (AMD EPYC).", "r²SCAN+SOC single point with band energies (12 atoms, 90 k-points, with a search for the band edges): 2.0 min on 16 vCPUs (AMD EPYC).", "Together these used 47 vCPU-minutes.", "Of these, the runs added for a study of the band edges with spin–orbit coupling used 31 vCPU-minutes."]}}